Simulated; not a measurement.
{"series": "A film of wurtzite Al₀.₆₇Sc₀.₃₃N (0001), 8 cation planes thick, at the polar bulk's lattice, between two like electrodes, with Mg in place of all the outermost cations at the top face", "what_changes": "both electrodes", "about": "These values are gathered from the members' own records, and the series may have further members that aren't given here. A pair of members is compared in the methods that have both. The methods disagree on it if two put it in opposite orders, each by more than any stated margin, and it's otherwise too close to tell if one is within that margin. Signs are counted likewise. A percentage is null where the mean size is within the margin. Agreement between methods doesn't show that they're right.", "quantities": [{"quantity": "the electron barrier at the top electrode, with the polarisation pointing towards it, with HSE06's band edges, in eV", "methods_and_checks": ["Each is a shorted, periodic stack at 0 K, relaxed in r²SCAN+rVV10 in VASP from one domain, with interfaces that the learned potential PET-MAD proposed. The other methods are single points on that structure. The electrodes are strained onto the film, by amounts and in cells that can differ between members. An alloy is one ordered arrangement. A stack with an electrode of pure Fe, Co or Ni has collinear spin, and any other has no spin, even if it's magnetic. A barrier is the distance from the Fermi level to the film's band edge, extrapolated to its outermost cations along the straight line of the electrostatic potential at its middle's atoms, whose slope is the field. In a polar (001) fluorite that line is fitted with a tail from each face, which falls to 31% a plane, so its field is the one that the middle would have without the faces' distortions. The values with HSE06's edges are r²SCAN+rVV10's, moved by HSE06's shift of the edge in the film's bulk, so for one bulk their changes are r²SCAN+rVV10's own. These ideal interfaces miss our marks against measured ones, which are rough, oxidised and full of defects. Our 52 barriers with HSE06's edges are a mean of 0.6 eV (28%) off, counting three that we couldn't calculate as wholly wrong, and their changes between electrodes 0.47 eV (94%), with 71% of signs right. In GaN the Fermi level always came out too near the valence band, by up to 1.2 eV. In our own tests, HSE06 in the whole stack differed from its edges alone by a mean of 0.15 eV, and by up to 0.7 (25%). An electrode twice as thick moved two stacks' barriers by up to 0.07 eV (3%), and Quantum ESPRESSO matched VASP's PBEsol barriers to a mean of 0.01 eV (under 1%). Faces of nearly the same energy can have very different barriers, and the search can miss a lower one. Between HfO₂, Hf₀.₅Zr₀.₅O₂ and ZrO₂ on one electrode, beyond the usual shift between those films, 30% of the barriers differed by over 0.25 eV (14% of their mean), and the worst by 2.5 eV, which can reverse the change on switching. So such a difference may come from the face that was found, and not from the film or electrode."], "members": [{"member": "Mo(110)", "note": "Its cell has 83 Å², with an electrode strained by up to 4%. The film is reconstructed at the face that the polarisation points towards, which can move a barrier by several tenths of an eV. ", "HSE06's edges on r²SCAN+rVV10's line-up": 1.35}, {"member": "Ti-ended TiN(111)", "note": "Its cell has 28 Å², with an electrode strained by up to 6%. The film is reconstructed at the face that the polarisation points towards, which can move a barrier by several tenths of an eV. ", "HSE06's edges on r²SCAN+rVV10's line-up": 1.58}]}, {"quantity": "the electron barrier at the top electrode, with the polarisation pointing towards it, in eV", "methods_and_checks": ["Each is a shorted, periodic stack at 0 K, relaxed in r²SCAN+rVV10 in VASP from one domain, with interfaces that the learned potential PET-MAD proposed. The other methods are single points on that structure. The electrodes are strained onto the film, by amounts and in cells that can differ between members. An alloy is one ordered arrangement. A stack with an electrode of pure Fe, Co or Ni has collinear spin, and any other has no spin, even if it's magnetic. A barrier is the distance from the Fermi level to the film's band edge, extrapolated to its outermost cations along the straight line of the electrostatic potential at its middle's atoms, whose slope is the field. In a polar (001) fluorite that line is fitted with a tail from each face, which falls to 31% a plane, so its field is the one that the middle would have without the faces' distortions. These ideal interfaces miss our marks against measured ones, which are rough, oxidised and full of defects. Our 52 barriers with HSE06's edges are a mean of 0.6 eV (28%) off, counting three that we couldn't calculate as wholly wrong, and their changes between electrodes 0.47 eV (94%), with 71% of signs right. In GaN the Fermi level always came out too near the valence band, by up to 1.2 eV. In our own tests, HSE06 in the whole stack differed from its edges alone by a mean of 0.15 eV, and by up to 0.7 (25%). An electrode twice as thick moved two stacks' barriers by up to 0.07 eV (3%), and Quantum ESPRESSO matched VASP's PBEsol barriers to a mean of 0.01 eV (under 1%). Faces of nearly the same energy can have very different barriers, and the search can miss a lower one. Between HfO₂, Hf₀.₅Zr₀.₅O₂ and ZrO₂ on one electrode, beyond the usual shift between those films, 30% of the barriers differed by over 0.25 eV (14% of their mean), and the worst by 2.5 eV, which can reverse the change on switching. So such a difference may come from the face that was found, and not from the film or electrode."], "members": [{"member": "Mo(110)", "note": "Its cell has 83 Å², with an electrode strained by up to 4%. The film is reconstructed at the face that the polarisation points towards, which can move a barrier by several tenths of an eV. ", "r²SCAN+rVV10": 1.01, "PBEsol": 0.78, "LDA": 0.7, "RPBE": 0.89}, {"member": "Ti-ended TiN(111)", "note": "Its cell has 28 Å², with an electrode strained by up to 6%. The film is reconstructed at the face that the polarisation points towards, which can move a barrier by several tenths of an eV. ", "r²SCAN+rVV10": 1.24, "PBEsol": 0.92, "LDA": 0.85, "RPBE": 1.06}], "agreement": {"margin": 0.05, "all methods": {"on_each_member's_sign": {"agree": 2, "disagree": 0}, "on_each_pair's_order": {"agree": 1, "disagree": 0}}, "PBEsol against r²SCAN+rVV10": {"on_each_member's_sign": {"agree": 2, "disagree": 0}, "on_each_pair's_order": {"agree": 1, "disagree": 0}, "mean_difference": -0.275, "mean_absolute_difference_as_percent_of_the_mean_size": 24.4, "mean_absolute_difference_in_changes_between_members_as_percent_of_their_mean_size": 39.1}, "LDA against r²SCAN+rVV10": {"on_each_member's_sign": {"agree": 2, "disagree": 0}, "on_each_pair's_order": {"agree": 1, "disagree": 0}, "mean_difference": -0.35, "mean_absolute_difference_as_percent_of_the_mean_size": 31.1, "mean_absolute_difference_in_changes_between_members_as_percent_of_their_mean_size": 34.8}, "RPBE against r²SCAN+rVV10": {"on_each_member's_sign": {"agree": 2, "disagree": 0}, "on_each_pair's_order": {"agree": 1, "disagree": 0}, "mean_difference": -0.15, "mean_absolute_difference_as_percent_of_the_mean_size": 13.3, "mean_absolute_difference_in_changes_between_members_as_percent_of_their_mean_size": 26.1}}}, {"quantity": "the electron barrier at the top electrode, with the polarisation pointing away from it, with HSE06's band edges, in eV", "methods_and_checks": ["Each is a shorted, periodic stack at 0 K, relaxed in r²SCAN+rVV10 in VASP from one domain, with interfaces that the learned potential PET-MAD proposed. The other methods are single points on that structure. The electrodes are strained onto the film, by amounts and in cells that can differ between members. An alloy is one ordered arrangement. A stack with an electrode of pure Fe, Co or Ni has collinear spin, and any other has no spin, even if it's magnetic. A barrier is the distance from the Fermi level to the film's band edge, extrapolated to its outermost cations along the straight line of the electrostatic potential at its middle's atoms, whose slope is the field. In a polar (001) fluorite that line is fitted with a tail from each face, which falls to 31% a plane, so its field is the one that the middle would have without the faces' distortions. The values with HSE06's edges are r²SCAN+rVV10's, moved by HSE06's shift of the edge in the film's bulk, so for one bulk their changes are r²SCAN+rVV10's own. These ideal interfaces miss our marks against measured ones, which are rough, oxidised and full of defects. Our 52 barriers with HSE06's edges are a mean of 0.6 eV (28%) off, counting three that we couldn't calculate as wholly wrong, and their changes between electrodes 0.47 eV (94%), with 71% of signs right. In GaN the Fermi level always came out too near the valence band, by up to 1.2 eV. In our own tests, HSE06 in the whole stack differed from its edges alone by a mean of 0.15 eV, and by up to 0.7 (25%). An electrode twice as thick moved two stacks' barriers by up to 0.07 eV (3%), and Quantum ESPRESSO matched VASP's PBEsol barriers to a mean of 0.01 eV (under 1%). Faces of nearly the same energy can have very different barriers, and the search can miss a lower one. Between HfO₂, Hf₀.₅Zr₀.₅O₂ and ZrO₂ on one electrode, beyond the usual shift between those films, 30% of the barriers differed by over 0.25 eV (14% of their mean), and the worst by 2.5 eV, which can reverse the change on switching. So such a difference may come from the face that was found, and not from the film or electrode."], "members": [{"member": "Mo(110)", "note": "Its cell has 83 Å², with an electrode strained by up to 4%. The film is reconstructed at the face that the polarisation points towards, which can move a barrier by several tenths of an eV. ", "HSE06's edges on r²SCAN+rVV10's line-up": 2.01}, {"member": "Pt(111)", "note": "Its cell has 28 Å², with an electrode strained by up to 2%. Polarised upwards: Its middle is no longer one crystal: its layers differ, or its cells side by side do, as in domains. So no barrier or polarisation is given. The film is reconstructed at the face that the polarisation points towards, which can move a barrier by several tenths of an eV.", "HSE06's edges on r²SCAN+rVV10's line-up": 2.51}, {"member": "Ti-ended TiN(111)", "note": "Its cell has 28 Å², with an electrode strained by up to 6%. The film is reconstructed at the face that the polarisation points towards, which can move a barrier by several tenths of an eV. ", "HSE06's edges on r²SCAN+rVV10's line-up": 1.96}]}, {"quantity": "the electron barrier at the top electrode, with the polarisation pointing away from it, in eV", "methods_and_checks": ["Each is a shorted, periodic stack at 0 K, relaxed in r²SCAN+rVV10 in VASP from one domain, with interfaces that the learned potential PET-MAD proposed. The other methods are single points on that structure. The electrodes are strained onto the film, by amounts and in cells that can differ between members. An alloy is one ordered arrangement. A stack with an electrode of pure Fe, Co or Ni has collinear spin, and any other has no spin, even if it's magnetic. A barrier is the distance from the Fermi level to the film's band edge, extrapolated to its outermost cations along the straight line of the electrostatic potential at its middle's atoms, whose slope is the field. In a polar (001) fluorite that line is fitted with a tail from each face, which falls to 31% a plane, so its field is the one that the middle would have without the faces' distortions. These ideal interfaces miss our marks against measured ones, which are rough, oxidised and full of defects. Our 52 barriers with HSE06's edges are a mean of 0.6 eV (28%) off, counting three that we couldn't calculate as wholly wrong, and their changes between electrodes 0.47 eV (94%), with 71% of signs right. In GaN the Fermi level always came out too near the valence band, by up to 1.2 eV. In our own tests, HSE06 in the whole stack differed from its edges alone by a mean of 0.15 eV, and by up to 0.7 (25%). An electrode twice as thick moved two stacks' barriers by up to 0.07 eV (3%), and Quantum ESPRESSO matched VASP's PBEsol barriers to a mean of 0.01 eV (under 1%). Faces of nearly the same energy can have very different barriers, and the search can miss a lower one. Between HfO₂, Hf₀.₅Zr₀.₅O₂ and ZrO₂ on one electrode, beyond the usual shift between those films, 30% of the barriers differed by over 0.25 eV (14% of their mean), and the worst by 2.5 eV, which can reverse the change on switching. So such a difference may come from the face that was found, and not from the film or electrode."], "members": [{"member": "Mo(110)", "note": "Its cell has 83 Å², with an electrode strained by up to 4%. The film is reconstructed at the face that the polarisation points towards, which can move a barrier by several tenths of an eV. ", "r²SCAN+rVV10": 1.67, "PBEsol": 1.33, "LDA": 1.29, "RPBE": 1.44}, {"member": "Pt(111)", "note": "Its cell has 28 Å², with an electrode strained by up to 2%. Polarised upwards: Its middle is no longer one crystal: its layers differ, or its cells side by side do, as in domains. So no barrier or polarisation is given. The film is reconstructed at the face that the polarisation points towards, which can move a barrier by several tenths of an eV.", "r²SCAN+rVV10": 2.17, "PBEsol": 1.78, "LDA": 1.74, "RPBE": 1.89, "TASK": 2.72}, {"member": "Ti-ended TiN(111)", "note": "Its cell has 28 Å², with an electrode strained by up to 6%. The film is reconstructed at the face that the polarisation points towards, which can move a barrier by several tenths of an eV. ", "r²SCAN+rVV10": 1.62, "PBEsol": 1.35, "LDA": 1.32, "RPBE": 1.44, "TASK": 2.01}], "agreement": {"margin": 0.05, "all methods": {"on_each_member's_sign": {"agree": 3, "disagree": 0}, "on_each_pair's_order": {"agree": 2, "disagree": 0, "too_close_to_tell": 1}}, "PBEsol against r²SCAN+rVV10": {"on_each_member's_sign": {"agree": 3, "disagree": 0}, "on_each_pair's_order": {"agree": 2, "disagree": 0, "too_close_to_tell": 1}, "mean_difference": -0.333, "mean_absolute_difference_as_percent_of_the_mean_size": 18.3, "mean_absolute_difference_in_changes_between_members_as_percent_of_their_mean_size": 21.8}, "LDA against r²SCAN+rVV10": {"on_each_member's_sign": {"agree": 3, "disagree": 0}, "on_each_pair's_order": {"agree": 2, "disagree": 0, "too_close_to_tell": 1}, "mean_difference": -0.37, "mean_absolute_difference_as_percent_of_the_mean_size": 20.3, "mean_absolute_difference_in_changes_between_members_as_percent_of_their_mean_size": 23.6}, "RPBE against r²SCAN+rVV10": {"on_each_member's_sign": {"agree": 3, "disagree": 0}, "on_each_pair's_order": {"agree": 2, "disagree": 0, "too_close_to_tell": 1}, "mean_absolute_difference_as_percent_of_the_mean_size": 12.6, "mean_absolute_difference_in_changes_between_members_as_percent_of_their_mean_size": 18.2}, "TASK against r²SCAN+rVV10": {"on_each_member's_sign": {"agree": 2, "disagree": 0}, "on_each_pair's_order": {"agree": 1, "disagree": 0}, "mean_absolute_difference_as_percent_of_the_mean_size": 24.8, "mean_absolute_difference_in_changes_between_members_as_percent_of_their_mean_size": 29.1}}}, {"quantity": "the upward polarisation in the film's middle, as a share of the bulk's at the same strain, after relaxing from the upward state", "methods_and_checks": ["Each is a shorted, periodic stack at 0 K, relaxed in r²SCAN+rVV10 in VASP from one domain, with interfaces that the learned potential PET-MAD proposed. The other methods are single points on that structure. The electrodes are strained onto the film, by amounts and in cells that can differ between members. An alloy is one ordered arrangement. A stack with an electrode of pure Fe, Co or Ni has collinear spin, and any other has no spin, even if it's magnetic. The barriers' changes on switching also miss our mark. Eight are a mean of 0.7 eV (130%) from measured ones, which is worse than guessing no change. SrRuO₃'s screening length on BaTiO₃ is 2.1 and 3.4 times two measured ones. An electrode twice as thick moved two stacks' changes by 0.05 eV (14 and 10%). Faces of nearly the same energy can have very different barriers, and the search can miss a lower one. Between HfO₂, Hf₀.₅Zr₀.₅O₂ and ZrO₂ on one electrode, beyond the usual shift between those films, 30% of the barriers differed by over 0.25 eV (14% of their mean), and the worst by 2.5 eV, which can reverse the change on switching. So such a difference may come from the face that was found, and not from the film or electrode."], "members": [{"member": "Mo(110)", "note": "Its cell has 83 Å², with an electrode strained by up to 4%. The film is reconstructed at the face that the polarisation points towards, which can move a barrier by several tenths of an eV. ", "r²SCAN+rVV10": 0.99}, {"member": "Pt(111)", "note": "Its cell has 28 Å², with an electrode strained by up to 2%. Polarised upwards: Its middle is no longer one crystal: its layers differ, or its cells side by side do, as in domains. So no barrier or polarisation is given. The film is reconstructed at the face that the polarisation points towards, which can move a barrier by several tenths of an eV."}, {"member": "Ti-ended TiN(111)", "note": "Its cell has 28 Å², with an electrode strained by up to 6%. The film is reconstructed at the face that the polarisation points towards, which can move a barrier by several tenths of an eV. ", "r²SCAN+rVV10": 1.03}]}, {"quantity": "the downward polarisation in the film's middle, as a share of the bulk's at the same strain, after relaxing from the downward state", "methods_and_checks": ["Each is a shorted, periodic stack at 0 K, relaxed in r²SCAN+rVV10 in VASP from one domain, with interfaces that the learned potential PET-MAD proposed. The other methods are single points on that structure. The electrodes are strained onto the film, by amounts and in cells that can differ between members. An alloy is one ordered arrangement. A stack with an electrode of pure Fe, Co or Ni has collinear spin, and any other has no spin, even if it's magnetic. The barriers' changes on switching also miss our mark. Eight are a mean of 0.7 eV (130%) from measured ones, which is worse than guessing no change. SrRuO₃'s screening length on BaTiO₃ is 2.1 and 3.4 times two measured ones. An electrode twice as thick moved two stacks' changes by 0.05 eV (14 and 10%). Faces of nearly the same energy can have very different barriers, and the search can miss a lower one. Between HfO₂, Hf₀.₅Zr₀.₅O₂ and ZrO₂ on one electrode, beyond the usual shift between those films, 30% of the barriers differed by over 0.25 eV (14% of their mean), and the worst by 2.5 eV, which can reverse the change on switching. So such a difference may come from the face that was found, and not from the film or electrode."], "members": [{"member": "Mo(110)", "note": "Its cell has 83 Å², with an electrode strained by up to 4%. The film is reconstructed at the face that the polarisation points towards, which can move a barrier by several tenths of an eV. ", "r²SCAN+rVV10": 0.98}, {"member": "Pt(111)", "note": "Its cell has 28 Å², with an electrode strained by up to 2%. Polarised upwards: Its middle is no longer one crystal: its layers differ, or its cells side by side do, as in domains. So no barrier or polarisation is given. The film is reconstructed at the face that the polarisation points towards, which can move a barrier by several tenths of an eV.", "r²SCAN+rVV10": 1.0}, {"member": "Ti-ended TiN(111)", "note": "Its cell has 28 Å², with an electrode strained by up to 6%. The film is reconstructed at the face that the polarisation points towards, which can move a barrier by several tenths of an eV. ", "r²SCAN+rVV10": 1.01}]}, {"quantity": "the top electrode's electron barrier with the polarisation pointing away from it, less that with it pointing towards it, in eV", "methods_and_checks": ["Each is a shorted, periodic stack at 0 K, relaxed in r²SCAN+rVV10 in VASP from one domain, with interfaces that the learned potential PET-MAD proposed. The other methods are single points on that structure. The electrodes are strained onto the film, by amounts and in cells that can differ between members. An alloy is one ordered arrangement. A stack with an electrode of pure Fe, Co or Ni has collinear spin, and any other has no spin, even if it's magnetic. A barrier is the distance from the Fermi level to the film's band edge, extrapolated to its outermost cations along the straight line of the electrostatic potential at its middle's atoms, whose slope is the field. In a polar (001) fluorite that line is fitted with a tail from each face, which falls to 31% a plane, so its field is the one that the middle would have without the faces' distortions. A cubic electrode on a perovskite starts from one registry in both polarities, and otherwise each polarity has its own lowest interfaces. A change in their bonding can outweigh the imperfect screening, and reverse the sign. The barriers' changes on switching also miss our mark. Eight are a mean of 0.7 eV (130%) from measured ones, which is worse than guessing no change. SrRuO₃'s screening length on BaTiO₃ is 2.1 and 3.4 times two measured ones. An electrode twice as thick moved two stacks' changes by 0.05 eV (14 and 10%). Faces of nearly the same energy can have very different barriers, and the search can miss a lower one. Between HfO₂, Hf₀.₅Zr₀.₅O₂ and ZrO₂ on one electrode, beyond the usual shift between those films, 30% of the barriers differed by over 0.25 eV (14% of their mean), and the worst by 2.5 eV, which can reverse the change on switching. So such a difference may come from the face that was found, and not from the film or electrode."], "members": [{"member": "Mo(110)", "note": "Its cell has 83 Å², with an electrode strained by up to 4%. The film is reconstructed at the face that the polarisation points towards, which can move a barrier by several tenths of an eV. "}, {"member": "Ti-ended TiN(111)", "note": "Its cell has 28 Å², with an electrode strained by up to 6%. The film is reconstructed at the face that the polarisation points towards, which can move a barrier by several tenths of an eV. "}]}, {"quantity": "the top electrode's effective screening length, in Å", "methods_and_checks": ["Each is a shorted, periodic stack at 0 K, relaxed in r²SCAN+rVV10 in VASP from one domain, with interfaces that the learned potential PET-MAD proposed. The other methods are single points on that structure. The electrodes are strained onto the film, by amounts and in cells that can differ between members. An alloy is one ordered arrangement. A stack with an electrode of pure Fe, Co or Ni has collinear spin, and any other has no spin, even if it's magnetic. A barrier is the distance from the Fermi level to the film's band edge, extrapolated to its outermost cations along the straight line of the electrostatic potential at its middle's atoms, whose slope is the field. In a polar (001) fluorite that line is fitted with a tail from each face, which falls to 31% a plane, so its field is the one that the middle would have without the faces' distortions. The effective screening length is ε₀ times the barrier's change on switching, over the displacement field's. A cubic electrode on a perovskite starts from one registry in both polarities, and otherwise each polarity has its own lowest interfaces. A change in their bonding can outweigh the imperfect screening, and reverse the sign. The barriers' changes on switching also miss our mark. Eight are a mean of 0.7 eV (130%) from measured ones, which is worse than guessing no change. SrRuO₃'s screening length on BaTiO₃ is 2.1 and 3.4 times two measured ones. An electrode twice as thick moved two stacks' changes by 0.05 eV (14 and 10%). Faces of nearly the same energy can have very different barriers, and the search can miss a lower one. Between HfO₂, Hf₀.₅Zr₀.₅O₂ and ZrO₂ on one electrode, beyond the usual shift between those films, 30% of the barriers differed by over 0.25 eV (14% of their mean), and the worst by 2.5 eV, which can reverse the change on switching. So such a difference may come from the face that was found, and not from the film or electrode."], "members": [{"member": "Mo(110)", "note": "Its cell has 83 Å², with an electrode strained by up to 4%. The film is reconstructed at the face that the polarisation points towards, which can move a barrier by several tenths of an eV. "}, {"member": "Ti-ended TiN(111)", "note": "Its cell has 28 Å², with an electrode strained by up to 6%. The film is reconstructed at the face that the polarisation points towards, which can move a barrier by several tenths of an eV. "}]}, {"quantity": "the built-in voltage, as the top's electron barrier less the bottom's at no displacement field, in V", "methods_and_checks": ["Each is a shorted, periodic stack at 0 K, relaxed in r²SCAN+rVV10 in VASP from one domain, with interfaces that the learned potential PET-MAD proposed. The other methods are single points on that structure. The electrodes are strained onto the film, by amounts and in cells that can differ between members. An alloy is one ordered arrangement. A stack with an electrode of pure Fe, Co or Ni has collinear spin, and any other has no spin, even if it's magnetic. A barrier is the distance from the Fermi level to the film's band edge, extrapolated to its outermost cations along the straight line of the electrostatic potential at its middle's atoms, whose slope is the field. In a polar (001) fluorite that line is fitted with a tail from each face, which falls to 31% a plane, so its field is the one that the middle would have without the faces' distortions. The four built-in voltages that we checked against measurements were a mean of 1.3 V (about 190%) off, and two had the wrong sign. Faces of nearly the same energy can have very different barriers, and the search can miss a lower one. Between HfO₂, Hf₀.₅Zr₀.₅O₂ and ZrO₂ on one electrode, beyond the usual shift between those films, 30% of the barriers differed by over 0.25 eV (14% of their mean), and the worst by 2.5 eV, which can reverse the change on switching. So such a difference may come from the face that was found, and not from the film or electrode."], "members": [{"member": "Mo(110)", "note": "Its cell has 83 Å², with an electrode strained by up to 4%. The film is reconstructed at the face that the polarisation points towards, which can move a barrier by several tenths of an eV. "}, {"member": "Ti-ended TiN(111)", "note": "Its cell has 28 Å², with an electrode strained by up to 6%. The film is reconstructed at the face that the polarisation points towards, which can move a barrier by several tenths of an eV. "}]}, {"quantity": "the energy polarised upwards less downwards, in J/m²", "methods_and_checks": ["Each is a shorted, periodic stack at 0 K, relaxed in r²SCAN+rVV10 in VASP from one domain, with interfaces that the learned potential PET-MAD proposed. The other methods are single points on that structure. The electrodes are strained onto the film, by amounts and in cells that can differ between members. An alloy is one ordered arrangement. A stack with an electrode of pure Fe, Co or Ni has collinear spin, and any other has no spin, even if it's magnetic. These energies have no measured values to be checked against. Faces of nearly the same energy can have very different barriers, and the search can miss a lower one. Between HfO₂, Hf₀.₅Zr₀.₅O₂ and ZrO₂ on one electrode, beyond the usual shift between those films, 30% of the barriers differed by over 0.25 eV (14% of their mean), and the worst by 2.5 eV, which can reverse the change on switching. So such a difference may come from the face that was found, and not from the film or electrode."], "members": [{"member": "Mo(110)", "note": "Its cell has 83 Å², with an electrode strained by up to 4%. The film is reconstructed at the face that the polarisation points towards, which can move a barrier by several tenths of an eV. ", "r²SCAN+rVV10": 0.98, "PBEsol": 0.81, "LDA": 0.82, "RPBE": 0.82}, {"member": "Ti-ended TiN(111)", "note": "Its cell has 28 Å², with an electrode strained by up to 6%. The film is reconstructed at the face that the polarisation points towards, which can move a barrier by several tenths of an eV. ", "r²SCAN+rVV10": 0.49, "PBEsol": 0.11, "LDA": 0.02}]}]}